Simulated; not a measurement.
{"formula": "CaMg(CO3)2", "space_group": "R-3", "property": "the elastic constants, and the bulk, shear and Young's moduli", "method": {"name": "small strains, starting from the crystal as relaxed in optB88-vdW", "program": "VASP 6.6.1", "run_in": "optB88-vdW", "as_run": ["VASP strained the relaxed crystal, in optB88-vdW."], "by_quantity": ["bulk modulus: optB88-vdW, Hill's mean"], "in_general": "The cell is strained slightly along each independent direction, its atoms are relaxed, and the elastic constants are read from the stresses, in the ground state's own method and magnetic order. The moduli are Hill's means for a dense polycrystal at 0 K. They say how a perfect crystal gives at first, and nothing of when it yields or breaks. Our DFT code, VASP or ABINIT gives the forces and stresses, and our own scripts fit the constants to them. Outside our DFT code they also relax the atoms, and they correct VASP's stress for its cutoff."}, "notes": ["VASP strained the relaxed crystal, in optB88-vdW."], "values": {"bulk_modulus_in_GPa": 96, "shear_modulus_in_GPa": 47, "Young's_modulus_in_GPa": 122}, "structure": {"cell": {"a": 4.832, "c": 15.916}, "sites": [["Ca", "3a", 0, 0, 0], ["Mg", "3b", 0, 0, 0.5], ["C", "6c", 0, 0, 0.243], ["O", "18f", 0.033, 0.2829, 0.2441]], "relaxed_in": "optB88-vdW", "starting_structure": "a measured one from the Crystallography Open Database"}, "notes_on_the_results": {"notes": ["Elastic constants in GPa (atoms relaxed under strains of about 1%, x along a and y in the plane of a and b): C₁₁ = 207, C₁₂ = 69.5, C₁₃ = 60.6, C₃₃ = 113, C₄₄ = 42.2, C₁₄ = 20.7, C₁₅ = −12.5.", "A polycrystal, by Hill's mean: bulk modulus 96.4 GPa, shear modulus 47.2 GPa, Young's modulus 122 GPa, Poisson's ratio 0.29."]}, "run_times": {"this_calculation": ["The learned potential PET-OMat, finite-difference Hessian to precondition DFT's relaxation, 4 runs (10 atoms): 8 to 11 s each on 4 vCPUs (Intel Xeon), summing to 39 s.", "VASP, optB88-vdW relaxation in a fixed cell for the elastic constants, 4 runs (10 atoms, 196 k-points): from 2.7 min to 4.0 min (both of those: 3 steps) on 16 vCPUs (AMD EPYC), summing to 13 min.", "Together these used 3.5 vCPU-hours."]}}